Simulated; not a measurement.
{"formula": "Hg2(H4TeO6)(H6TeO6)·2H2O", "space_group": "P-1", "property": "Seebeck coefficient against doping and temperature", "of": {"carriers": "electrons"}, "method": {"name": "Boltzmann equation at a constant relaxation time, on HSE06's bands with spin–orbit coupling, as our own script fitted them to its levels and r²SCAN's", "program": "The DFT code and BoltzTraP2 26.3.1", "known_error": "In our only tests with gaps over 1 eV in r²SCAN, on three oxides and TiCoSb, whose gaps reach 2.2 eV, it fell short of all 14 measured coefficients, typically by a third. Our checks add no k-points between the lines that a note describes, so a value can occasionally be off by several times what they show, above all where many bands cross near an edge, as in a supercell."}, "notes": ["Each mass is that of one parabolic band with as many electrons and the same conductivity or Seebeck coefficient.", "The values without an axis are for grains of all orientations side by side. In so low a symmetry the axes are the conductivity's principal ones, which are found anew at each doping and temperature.", "While one sign of carrier conducts, the coefficient depends on how the relaxation time changes with energy, and not on its length. The second set of values has scattering in proportion to the density of states, which in doped crystals missed measurements by more, nearly always falling short, and sometimes had the wrong sign.", "The highest power factor is sought among the dopings of 10¹⁷ to 10²¹ per cm³ that give the coefficient the carriers' own sign, and leave the Fermi level within 0.5 eV of the gap.", "Doping only moves the Fermi level in the static crystal's bands, which is crude at 10²¹ per cm³. Phonon drag and polarons are left out, and whether the crystal can be so doped or so heated isn't calculated.", "The remaining notes are on the crystal's structure and ground state.", "The gap in r²SCAN+rVV10 is typically 20 to 30% too narrow, by our tests."], "values": {"net_doping_per_cm3": [1e+18, 1e+19, 1e+20, 1e+21], "seebeck_coefficient_microvolt_per_K": {"300 K": [-583, -386, -198, -47], "600 K": [-662, -464, -268, -85], "900 K": [-699, -501, -303, -110]}, "seebeck_coefficient_with_scattering_by_density_of_states_microvolt_per_K": {"300 K": [-525, -329, -155, -34], "600 K": [-625, -428, -236, -67], "900 K": [-672, -474, -278, -94]}, "seebeck_coefficient_by_axis_microvolt_per_K": {"best conducting": {"300 K": [-581, -384, -196, -48], "600 K": [-662, -463, -267, -86], "900 K": [-699, -501, -303, -110]}, "second": {"300 K": [-582, -385, -198, -44], "600 K": [-660, -462, -266, -80], "900 K": [-696, -498, -300, -105]}, "third": {"300 K": [-609, -411, -214, -55], "600 K": [-675, -476, -279, -96], "900 K": [-712, -514, -316, -123]}}, "conductivity_over_relaxation_time_1e18_per_ohm_m_s": {"300 K": [0.027, 0.27, 2.6, 23], "600 K": [0.025, 0.25, 2.4, 21], "900 K": [0.023, 0.23, 2.2, 20]}, "conductivity_over_relaxation_time_by_axis_1e18_per_ohm_m_s": {"best conducting": {"300 K": [0.057, 0.57, 5.5, 47], "600 K": [0.052, 0.51, 5.1, 44], "900 K": [0.047, 0.47, 4.6, 41]}, "second": {"300 K": [0.02, 0.2, 1.9, 17], "600 K": [0.018, 0.18, 1.8, 15], "900 K": [0.016, 0.16, 1.6, 14]}, "third": {"300 K": [0.0044, 0.044, 0.45, 4.3], "600 K": [0.0046, 0.046, 0.46, 4.3], "900 K": [0.0045, 0.045, 0.45, 4.1]}}, "fermi_level_above_the_conduction_band_bottom_eV": {"300 K": [-0.11, -0.05, 0.02, 0.18], "600 K": [-0.27, -0.15, -0.03, 0.17], "900 K": [-0.46, -0.28, -0.09, 0.15]}, "conductivity_mass_in_electron_masses": {"300 K": [1.0, 1.0, 1.1, 1.2], "600 K": [1.1, 1.1, 1.2, 1.3], "900 K": [1.2, 1.3, 1.3, 1.4]}, "seebeck_mass_in_electron_masses": {"300 K": [2.0, 2.0, 2.0, 1.6], "600 K": [1.8, 1.8, 1.8, 1.5], "900 K": [1.6, 1.6, 1.6, 1.3]}, "highest_power_factor_over_relaxation_time_1e10_W_per_m_K2_s": {"300 K": 11, "600 K": 22, "900 K": 30}, "doping_at_that_power_factor_per_cm3": {"300 K": 2e+20, "600 K": 3e+20, "900 K": 4e+20}, "seebeck_coefficient_at_that_power_factor_microvolt_per_K": {"300 K": -152, "600 K": -167, "900 K": -176}, "gap_of_these_bands_eV": 4.28}, "structure": {"cell": {"a": 6.001, "b": 6.562, "c": 8.736, "alpha": 91.34, "beta": 106.55, "gamma": 95.31}, "sites": [["Hg", "2i", 0.321, 0.0544, 0.4014], ["H", "2i", 0.0783, 0.2606, 0.718], ["H", "2i", 0.1271, 0.7266, 0.7438], ["H", "2i", 0.1916, 0.3565, 1.014], ["H", "2i", 0.283, 0.4984, 0.3356], ["H", "2i", 0.3809, 0.6656, 0.1348], ["H", "2i", 0.4356, 1.0357, 0.0885], ["H", "2i", 0.4683, 0.5151, 0.7938], ["Te", "1a", 0, 0, 0], ["Te", "1g", 0, 0.5, 0.5], ["O", "2i", 0.026, 0.24, 0.6004], ["O", "2i", 0.038, 0.1241, 0.2017], ["O", "2i", 0.1103, 0.2556, 0.9248], ["O", "2i", 0.2133, 0.6352, 0.6926], ["O", "2i", 0.2672, 0.442, 0.4368], ["O", "2i", 0.3217, 0.9162, 0.0695], ["O", "2i", 0.3721, 0.5237, 0.1662]], "relaxed_in": "r²SCAN+rVV10", "starting_structure": "a calculated one from the Materials Project"}, "ground_state": {"method": "r²SCAN+rVV10", "program": "dft", "energy_above_hull_meV_per_atom": 19, "magnetic_order": "none"}, "notes_on_the_results": {"notes": ["The bands are r²SCAN's, corrected by a fit to HSE06's own levels at 37 k-points. Near the edges the fit misses a point that is left out of it by about 5 meV, on average.", "The bands have a gap of 4.28 eV, against a gap of 3.50 eV in r²SCAN with spin–orbit coupling.", "Within 0.3 eV of their bottom, the conduction bands have minima at the zone-boundary point k = (0, 0, 0.5) (one valley). Here k is in the reciprocal axes of the conventional cell. Valleys with a barrier of under 15 meV between them count as one. Where two bands cross, the interpolation can make the crossing look like a valley.", "The sums count the calculated bands' states within 1.2 eV of the band edges, with BoltzTraP2's limit on the Fermi function's argument (fd._FD_XMAX) set to 60. For the second set, our script finds the mean squared velocity at each energy in bins of 0.005 meV, on up to eight randomly shifted k-meshes.", "BoltzTraP2 interpolated the bands from 2,324 k-points that symmetry leaves distinct, and misses further points near the edges by about 1 meV. The crystal's lattice planes lie up to 8.4 Å apart, so each k-point near a band edge was put on a line of 16 across the zone, at right angles to those planes. As a check, the sums were repeated with lines of half as many, and with a Fourier series that is smoother from one line to the next, each time with other random shifts. That changes the given tables of Seebeck coefficients and conductivities by 2% or less, with a coefficient's size taken as at least 86 μV/K and at most 500."]}, "run_times": {"this_property": ["r²SCAN single point, 2 runs (32 atoms): 8 s (32 k-points) and 13 s (120 k-points) on 16 vCPUs (AMD EPYC).", "r²SCAN single point with band energies, 2 runs (32 atoms, 32 k-points): 8 s (bands at 30 k-points) and 18 s (bands at 144 k-points) on 16 vCPUs (AMD EPYC).", "r²SCAN+SOC single point with band energies, 7 runs (32 atoms, 32 k-points): from 29 s (bands at 7 k-points) to 78 s (bands at 79 k-points) on 16 vCPUs (Intel Xeon), summing to 5.8 min.", "Gaussian-process model of a hybrid's correction to the bands, 3 runs: 2 to 3 s each on 4 vCPUs (Intel Xeon), summing to 8 s.", "HSE06+SOC single point with band energies, 3 runs (32 atoms, 12 k-points, light settings): from 58 s to 2.0 min (both of those: bands at 9 k-points) on 32 vCPUs (Intel Xeon), summing to 4.8 min.", "r²SCAN+SOC single point with band energies, 22 runs (32 atoms, 32 k-points): from 55 s (bands at 91 k-points) to 3.7 min (bands at 90 k-points) on 16 vCPUs (Intel Xeon), summing to 47 min.", "BoltzTraP2, band interpolation and Boltzmann transport, 3 runs (32 atoms, 6 bands): from 24 s (1,164 irreducible k-points) to 49 s (2,324 irreducible k-points) on 4 vCPUs (AMD EPYC), summing to 1.9 min.", "BoltzTraP2, band interpolation and search for valleys (32 atoms, 6 bands, 338 irreducible k-points): 7 s on 4 vCPUs (AMD EPYC).", "Together these used 17 vCPU-hours."]}}